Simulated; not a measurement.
{"formula": "Ag6SeSF2", "space_group": "P1", "property": "Seebeck coefficient against doping and temperature", "of": {"carriers": "holes"}, "method": {"name": "Boltzmann equation at a constant relaxation time, on HSE06's bands with spin–orbit coupling, as our own script fitted them to its levels and r²SCAN's", "program": "The DFT code and BoltzTraP2 26.3.1", "known_error": "In our tests on 16 doped crystals with gaps under 1 eV in r²SCAN, it missed 66 measured coefficients by 20 μV/K in the median, and nine in ten by under 70."}, "notes": ["BoltzTraP2 interpolated the bands from 646 k-points that symmetry leaves distinct, and misses further points near the edges by about 1 meV.", "Each mass is that of one parabolic band with as many holes and the same conductivity or Seebeck coefficient.", "The values without an axis are for grains of all orientations side by side. In so low a symmetry the axes are the conductivity's principal ones, which are found anew at each doping and temperature.", "While one sign of carrier conducts, the coefficient depends on how the relaxation time changes with energy, and not on its length. The second set of values has scattering in proportion to the density of states, which in doped crystals missed measurements by more, nearly always falling short, and sometimes had the wrong sign.", "The highest power factor is sought among the dopings of 10¹⁷ to 10²¹ per cm³ that give the coefficient the carriers' own sign, and leave the Fermi level within 0.5 eV of the gap.", "Doping only moves the Fermi level in the static crystal's bands, which is crude at 10²¹ per cm³. Phonon drag and polarons are left out, and whether the crystal can be so doped or so heated isn't calculated.", "The remaining notes are on the crystal's structure and ground state.", "r²SCAN puts Cu's and Ag's filled d levels too high, so such a compound's gap is typically 0.6 to 1.1 eV too narrow, and can close."], "caution": "Some of these results are doubtful; see the notes after them.", "values": {"net_doping_per_cm3": [1e+18, 1e+19, 1e+20, 1e+21], "seebeck_coefficient_microvolt_per_K": {"300 K": [558, 361, 176, 35], "600 K": [638, 440, 245, 74], "900 K": [680, 485, 288, 106]}, "seebeck_coefficient_with_scattering_by_density_of_states_microvolt_per_K": {"300 K": [478, 286, 131, 8], "600 K": [587, 390, 202, 26], "900 K": [612, 436, 241, 51]}, "seebeck_coefficient_by_axis_microvolt_per_K": {"best conducting": {"300 K": [560, 364, 178, 33], "600 K": [638, 440, 244, 66], "900 K": [676, 479, 282, 94]}, "second": {"300 K": [558, 362, 176, 31], "600 K": [636, 438, 243, 65], "900 K": [672, 479, 282, 96]}, "third": {"300 K": [523, 328, 149, 97], "600 K": [660, 463, 279, 192], "900 K": [759, 571, 380, 215]}}, "conductivity_over_relaxation_time_1e18_per_ohm_m_s": {"300 K": [0.037, 0.36, 3.5, 27], "600 K": [0.032, 0.32, 3.2, 24], "900 K": [0.027, 0.27, 2.7, 21]}, "conductivity_over_relaxation_time_by_axis_1e18_per_ohm_m_s": {"best conducting": {"300 K": [0.072, 0.72, 7.0, 55], "600 K": [0.064, 0.64, 6.3, 47], "900 K": [0.053, 0.53, 5.2, 39]}, "second": {"300 K": [0.032, 0.32, 3.1, 24], "600 K": [0.029, 0.28, 2.8, 20], "900 K": [0.024, 0.23, 2.3, 17]}, "third": {"300 K": [0.0058, 0.057, 0.48, 3.3], "600 K": [0.0045, 0.045, 0.43, 5.0], "900 K": [0.005, 0.049, 0.5, 6.0]}}, "undoped_seebeck_coefficient_microvolt_per_K": {"900 K": -279}, "undoped_seebeck_coefficient_with_scattering_by_density_of_states_microvolt_per_K": {"900 K": -667}, "undoped_seebeck_coefficient_by_axis_microvolt_per_K": {"best conducting": {"900 K": -160}, "second": {"900 K": -339}, "third": {"900 K": -538}}, "undoped_conductivity_over_relaxation_time_1e18_per_ohm_m_s": {"900 K": 0.0026}, "undoped_conductivity_over_relaxation_time_by_axis_1e18_per_ohm_m_s": {"best conducting": {"900 K": 0.0038}, "second": {"900 K": 0.003}, "third": {"900 K": 0.001}}, "undoped_carriers_of_each_sign_per_cm3": {"900 K": 2.9e+16}, "fermi_level_below_the_valence_band_top_eV": {"300 K": [-0.1, -0.03, 0.04, 0.21], "600 K": [-0.26, -0.14, -0.01, 0.2], "900 K": [-0.44, -0.26, -0.07, 0.16]}, "conductivity_mass_in_electron_masses": {"300 K": [0.77, 0.77, 0.79, 1.0], "600 K": [0.87, 0.87, 0.89, 1.2], "900 K": [1.0, 1.0, 1.1, 1.4]}, "seebeck_mass_in_electron_masses": {"300 K": [1.6, 1.7, 1.7, 1.2], "600 K": [1.5, 1.5, 1.5, 1.3], "900 K": [1.4, 1.4, 1.4, 1.3]}, "highest_power_factor_over_relaxation_time_1e10_W_per_m_K2_s": {"300 K": 11, "600 K": 22, "900 K": 30}, "doping_at_that_power_factor_per_cm3": {"300 K": 1e+20, "600 K": 3e+20, "900 K": 4e+20}, "seebeck_coefficient_at_that_power_factor_microvolt_per_K": {"300 K": 153, "600 K": 167, "900 K": 177}, "gap_of_these_bands_eV": 1.28}, "structure": {"cell": {"a": 6.123, "b": 6.396, "c": 6.385, "alpha": 61.15, "beta": 64.39, "gamma": 62.47}, "sites": [["Ag", "1a", 0, 0, 0], ["Ag", "1a", 0.0258, 0.6277, 0.8346], ["Ag", "1a", 0.0957, 0.4034, 0.5078], ["Ag", "1a", 0.3201, 0.8047, 0.3064], ["Ag", "1a", 0.5473, 0.837, 0.6215], ["Ag", "1a", 0.6477, 0.2969, 0.3427], ["Se", "1a", 0.3668, 0.1815, 0.8189], ["S", "1a", 0.7907, 0.6831, 0.2613], ["F", "1a", 0.6752, 0.4451, 0.9342], ["F", "1a", 1.0003, 0.0489, 0.5359]], "relaxed_in": "r²SCAN", "starting_structure": "a calculated one from the Alexandria database"}, "ground_state": {"method": "r²SCAN", "program": "dft", "energy_above_hull_meV_per_atom": 17, "magnetic_order": "none"}, "notes_on_the_results": {"notes": ["The bands are r²SCAN's, corrected by a fit to HSE06's own levels at 44 k-points. Near the edges the fit misses a point that is left out of it by about 4 meV, on average.", "The bands have a gap of 1.28 eV, against a gap of 0.71 eV in r²SCAN with spin–orbit coupling.", "Within 0.3 eV of their top, the valence bands have maxima at a point near k = (0.5, −0.21, 0.28) (2 valleys, in one spin–orbit branch) and at a point near k = (0.5, −0.22, 0.28) (2 valleys, in one spin–orbit branch, 0.03 eV lower). Here k is in the reciprocal axes of the conventional cell. Valleys with a barrier of under 15 meV between them count as one. Where the coupling parts the spins, a valley that is named for a point may lie beside it.", "At 900 K and light doping, the undoped crystal's own electrons and holes shrink the second set's values, which then hang on the gap.", "The undoped values hang on the gap, and the coefficient above all on the assumption that electrons and holes have the same relaxation time. At 900 K they hold only for a perfect crystal, since a real one's defects can outnumber so few carriers. At 300 and 600 K the gap is too wide for the sums to give them."]}, "run_times": {"this_property": ["r²SCAN+SOC single point with band energies, 11 runs (10 atoms, 5×5×5 k-mesh): from 23 s (bands at 32 k-points) to 2.1 min (bands at 91 k-points) on 16 vCPUs, summing to 11 min.", "Gaussian-process model of a hybrid's correction to the bands, 3 runs: 3 to 4 s each on 4 vCPUs (AMD EPYC), summing to 10 s.", "HSE06+SOC single point with band energies, 3 runs (10 atoms, 3×3×3 k-mesh, light settings): from 77 s to 3.9 min (both of those: bands at 9 k-points) on 16 vCPUs, summing to 6.5 min.", "BoltzTraP2, band interpolation and Boltzmann transport (10 atoms, 10 bands, 646 irreducible k-points): 10 s on 4 vCPUs (AMD EPYC).", "BoltzTraP2, band interpolation and search for valleys (10 atoms, 10 bands, 646 irreducible k-points): 8 s on 4 vCPUs (AMD EPYC).", "Together these used 4.6 vCPU-hours."]}}